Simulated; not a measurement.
{"formula": "TlAlGeS3", "space_group": "P2_1/m", "property": "point defect", "of": {"defect": "Ge vacancy"}, "method": {"name": "r²SCAN supercell at one k-point, searched from several starting structures in PBEsol, corrected for its size, and set against HSE06's band edges", "program": "VASP 6.6.1, with our DFT code for the band edges and the permittivity, and pydefect 0.10.1 for the correction"}, "notes": ["Charges from +2 to −2 were calculated, in a supercell of 48 atoms whose images lie 10.5 Å apart. There, at one mean-value k-point, away from Γ, VASP relaxed 24 defect structures with PBEsol, and then, with r²SCAN, the best at each charge that the defect held. A relaxation stops, often at its first step in the second functional, once it is predicted to gain under 4 meV more in the first or 8 meV in the second, and that gain is counted. One that runs out of steps may have up to 50 meV left. The size correction (after Kumagai and Oba) uses a static permittivity of 14 to 29 by axis.", "Only the nearest neighbours are listed, so longer bonds may be left out.", "The remaining notes are on the crystal's structure and ground state.", "With spin–orbit coupling a gap in r²SCAN is usually too narrow, so it needn't be nearer the real one than the gap without."], "caution": "Some of these results are doubtful; see the notes after them.", "structure": {"cell": {"a": 8.073, "b": 3.593, "c": 10.081, "beta": 110.19}, "sites": [["Tl", "2e", 0.2228, 0.25, 0.2556], ["Al", "2e", 0.6257, 0.25, 0.1481], ["Ge", "2e", 0.1456, 0.25, 0.5592], ["S", "2e", 0.152, 0.25, 0.7917], ["S", "2e", 0.5937, 0.25, 0.9055], ["S", "2e", 0.6422, 0.25, 0.3962]], "relaxed_in": "r²SCAN", "starting_structure": "a calculated one from the Open Quantum Materials Database"}, "values": {"host_band_gap_eV": 1.11, "stable_charges": [0, -1, -2], "transition_levels": [{"charges": "0/-1", "above_valence_band_eV": 0.01, "below_conduction_band_eV": 1.1, "kind": "shallow acceptor"}, {"charges": "-1/-2", "above_valence_band_eV": 0.05, "below_conduction_band_eV": 1.06, "kind": "shallow acceptor"}], "formation_energy_with_fermi_level_at_valence_band_top_eV": {"0": 0.78, "-1": 0.8, "-2": 0.85}, "formation_energy_with_fermi_level_in_mid_gap_eV": -0.26, "growth_for_these_energies": {"favours_the_defect": "most", "chemical_potentials_from_elements_at_0_K_eV": {"Ge": 0.0}, "in_equilibrium_with": ["the phases into which the crystal would decompose, in its place", "elemental Ge"]}}, "ground_state": {"method": "r²SCAN", "program": "our DFT code", "energy_above_hull_meV_per_atom": 59, "magnetic_order": "none"}, "notes_on_the_results": {"notes": ["Aligned by the mean electrostatic potential, HSE06's valence-band top lies 0.13 eV below r²SCAN's, and its conduction-band bottom 0.08 eV above r²SCAN's, whose gap is 0.90 eV with the supercell's settings. These values leave out spin–orbit coupling, which narrows the ground state's gap by 0.20 eV. Unless it is said below, a deep level stays put while those edges move, so its depth changes by that edge's shift.", "The level (0/−1) is shallow: no deeper state of its hole was found by a search that began in PBEsol, and a hydrogen-like model with a calculated band mass of 0.47 free-electron masses binds it by roughly 0.014 eV. The level (−1/−2) is shallow: no deeper state of its hole was found by a search that began in PBEsol, and a hydrogen-like model with a calculated band mass of 0.47 free-electron masses binds it by roughly 0.054 eV.", "At a charge of −2, one Tl atom nearby moves 1.0 Å towards the site, and then has 5 S at 2.93 to 3.52 Å.", "At a charge of 0 it or the atoms near it can rearrange, but the best such structure that was found misses being stable by 0.47 eV where it comes nearest: one S atom nearby moves 2.2 Å, into the empty site, and then has 1 Ge at 2.14 Å.", "These energies put the crystal 59 meV per atom above its competing phases of other formulas, so it is taken as level with them, which narrows the chemical potentials' range or fixes them.", "At a charge of 0 at least one starting structure didn't settle, or rearranged the whole cell, and is left out. At a charge of 0 or above, the vacancy's holes can bond the anions around it in many ways. So further starting structures brought those anions together, or moved one towards the empty site. The most promising new structures, if any, were also relaxed in r²SCAN, and count where it finds them clearly lower. A still lower one isn't ruled out.", "With the Fermi level at the valence-band top, the formation energy is 1.89 eV at a charge of +2 and 2.37 eV at +1. By these runs those charges are never stable, and in a larger cell the defect may not keep them.", "With the Fermi level less than 0.69 eV below the conduction-band bottom its energy is below zero, so it would form until it had pushed the Fermi level back. No growth is in equilibrium with so unstable a crystal. Its own atoms' chemical potentials are on average 0.06 eV higher than those that are used, and one element's may be many times that, which would shift the formation energies, but not the levels.", "The remaining notes are on the crystal's structure and ground state.", "Without spin–orbit coupling, a narrow gap in r²SCAN of a compound of Sb, Te, Hg or Tl can be too wide as well as too narrow."], "on_the_method": {"known_error": "This sort of defect wasn't checked systematically, but donors' levels deeper than 0.1 eV were 0.4 eV from measured ones on average, and anion vacancies' 0.6 eV; formation energies were 0.5 eV off for Schottky and Frenkel pairs, nearly all in halides, and a like calculation of neutral oxygen vacancies was 0.8 eV off."}}, "run_times": {"this_property": ["Our DFT code, r²SCAN single point, 2 runs (12 atoms): 10 s (40 k-points) and 19 s (144 k-points) on 4 vCPUs (Intel Xeon).", "Our DFT code, HSE06 single point with band energies (12 atoms, 70 k-points, bands at 5 k-points): 5.9 min on 16 vCPUs (Intel Xeon).", "Our DFT code, r²SCAN single point with band energies (12 atoms, 70 k-points, bands at 4 k-points): 11 s on 4 vCPUs (Intel Xeon).", "Our DFT code, r²SCAN DFPT Γ-point phonons, permittivity and Born charges with their ground state (12 atoms, 72 k-points, further k-points of its own for the field's response): 58 s on 16 vCPUs (AMD EPYC).", "Our DFT code, r²SCAN DFPT Γ-point phonons with their ground state (12 atoms, 336 k-points): 74 s on 16 vCPUs (Intel Xeon).", "pydefect, finite-size charge corrections, 20 runs: 2 to 3 s each on 4 vCPUs, summing to 43 s.", "Its runs, timed or not, include those on the perfect crystal, and any on an element, but not those behind its hull of competing phases."]}}